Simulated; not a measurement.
{"material": "amorphous Sn₀.₆Zr₀.₄O₂ on GaP", "family": "amorphous insulators on silicon, germanium and other cubic channels", "design": {"channel": "GaP", "host": "Sn", "guest": "Zr", "share": 0.4, "nitrogen": 0}, "what": "one periodic stack of amorphous Sn₀.₆Zr₀.₄O₂ and GaP(001), with two interfaces", "formula": "Ga48Sn24Zr16O92P40", "method": "A stack is periodic, with two abrupt interfaces on GaP(001), and has no native oxide, interlayer, hydrogen or fixed charge. Both of the channel's faces end in Ga. The insulator has just enough extra anions to take the electrons of the faces' cut bonds. The insulator was melted and quenched between the faces by the learned potential PET-MAD, with every mass set to 25 u, under restraints that keep the channel whole, its back bonds free of anions, the anions apart and the film unpolarised. Then r²SCAN relaxed it for up to about eight steps at one k-point, with the channel's inner planes held, and lined up the two sides by the potentials at their atoms. The insulator's edges are medians over 6 cells of the glass alone, which PET-MAD quenched and r²SCAN relaxed. They are from PBE0 with 1/ε∞ of exact exchange, in one snapshot of PET-MAD's zero-point and 300 K vibrations. The channel's edges are HSE06's at r²SCAN's lattice, with the valence edge raised as spin–orbit coupling raises r²SCAN's. The code is our DFT code, but for the channel's lattice and spin–orbit shift and the glass's ε∞, which are VASP's.", "check_against_measurements": {"summary": "This method failed its check, against internal photoemission from one group on 12 channels and photoemission from seven groups on silicon. Between channels, a change in the insulator's conduction edge over the channel's valence edge was 0.68 eV off (root mean square), where 0.5 was allowed and predicting no change gives 0.70. A change of insulator was 0.69 eV off for electrons, against 0.64, and 0.87 for holes, against 0.92. Without silica, both were about twice as far off as predicting no change. Against internal photoemission, the conduction edges of insulators other than silica lay 0.5 eV too low on silicon, on average, and 0.5 eV too high on germanium. Barriers for holes were 0.7 eV too high on average, and Al₂O₃'s and HfO₂'s on silicon 0.9 to 2.3 eV too high. Nine of the alloy channels weren't compared, SiGe among them. The channel's gap, which the barrier for electrons subtracts, is unchecked, as are the density, the permittivity and the bonds.", "properties": {}}, "caveats": ["The potential feels no long-range field, and it sets where the ions near the interface end up, and so the interface's dipole. Melting eight pairs again in r²SCAN moved their mean barriers by up to 0.7 eV, and the standard errors leave that out.", "A stack has a gap if r²SCAN gives it over 0.3 eV at its one k-point. The others are averaged in, and the mean is unsound if they are the majority.", "By our own rule, a cell is partly crystallised if its cations' strongest Bragg peak is over half a perfect crystal's. Glassy ones have 0.15 to 0.4 of it, and some lie between.", "The hybrid's gaps of these glasses can miss those of real films by about 2 eV either way. Silica's is 9.9 eV against a measured 8.9 (Afanas'ev and Stesmans, 2000)."], "this_stack": {"electron_barrier_ev": -0.815, "hole_barrier_ev": 2.852, "r2scan_gap_at_one_k_point_ev": 1.172}, "mean_of_all_stacks": {"electron_barrier_ev": -0.644, "hole_barrier_ev": 2.68, "percent_with_a_gap": 90.0}, "partly_crystallised": false, "strongest_bragg_peak_of_the_cations": 0.451, "mean_atom_of_the_channel_faces": {"bonds_to_insulator_anions": 2.062, "bonds_to_insulator_cations": 0.062, "bonds_along_the_face": 0.0, "share_with_under_four_bonds": 0.0}, "largest_force_left_ev_angstrom": 0.269, "quench_ps": 13.8, "structure_from_learned_potential": {"lattice_angstrom": [[10.9, 0.0, 0.0], [0.0, 10.9, 0.0], [0.0, 0.0, 32.053]], "sites_fractional": [["Ga", 0.0175, 0.0173, 0.4211], ["Ga", 0.2572, 0.2821, 0.4306], ["Ga", 0.0087, 0.4885, 0.4253], ["Ga", 0.245, 0.7147, 0.4315], ["Ga", 0.4858, 0.9753, 0.4279], ["Ga", 0.7732, 0.2508, 0.4264], ["Ga", 0.486, 0.5085, 0.4267], ["Ga", 0.7219, 0.736, 0.4279], ["P", 0.1289, 0.3744, 0.3794], ["P", 0.3785, 0.1319, 0.3908], ["P", 0.1258, 0.8603, 0.3887], ["P", 0.3711, 0.6239, 0.3794], ["P", 0.629, 0.378, 0.3893], ["P", 0.8779, 0.1243, 0.3783], ["P", 0.6216, 0.8727, 0.3813], ["P", 0.8675, 0.6177, 0.3884], ["Ga", 0.0024, 0.2508, 0.3386], ["Ga", 0.2519, 0.9993, 0.3454], ["Ga", 0.9954, 0.7467, 0.3436], ["Ga", 0.2497, 0.4999, 0.3384], ["Ga", 0.5033, 0.2497, 0.3445], ["Ga", 0.748, 0.9981, 0.3397], ["Ga", 0.4977, 0.7501, 0.3393], ["Ga", 0.7482, 0.4979, 0.3423], ["P", 0.125, 0.125, 0.2976], ["P", 0.375, 0.375, 0.2976], ["P", 0.125, 0.625, 0.2976], ["P", 0.375, 0.875, 0.2976], ["P", 0.625, 0.125, 0.2976], ["P", 0.875, 0.375, 0.2976], ["P", 0.625, 0.625, 0.2976], ["P", 0.875, 0.875, 0.2976], ["Ga", 0.0, 0.0, 0.255], ["Ga", 0.25, 0.25, 0.255], ["Ga", 0.0, 0.5, 0.255], ["Ga", 0.25, 0.75, 0.255], ["Ga", 0.5, 0.0, 0.255], ["Ga", 0.75, 0.25, 0.255], ["Ga", 0.5, 0.5, 0.255], ["Ga", 0.75, 0.75, 0.255], ["P", 0.125, 0.375, 0.2125], ["P", 0.375, 0.125, 0.2125], ["P", 0.125, 0.875, 0.2125], ["P", 0.375, 0.625, 0.2125], ["P", 0.625, 0.375, 0.2125], ["P", 0.875, 0.125, 0.2125], ["P", 0.625, 0.875, 0.2125], ["P", 0.875, 0.625, 0.2125], ["Ga", 0.0, 0.25, 0.17], ["Ga", 0.25, 0.0, 0.17], ["Ga", 0.0, 0.75, 0.17], ["Ga", 0.25, 0.5, 0.17], ["Ga", 0.5, 0.25, 0.17], ["Ga", 0.75, 0.0, 0.17], ["Ga", 0.5, 0.75, 0.17], ["Ga", 0.75, 0.5, 0.17], ["P", 0.125, 0.125, 0.1275], ["P", 0.375, 0.375, 0.1275], ["P", 0.125, 0.625, 0.1275], ["P", 0.375, 0.875, 0.1275], ["P", 0.625, 0.125, 0.1275], ["P", 0.875, 0.375, 0.1275], ["P", 0.625, 0.625, 0.1275], ["P", 0.875, 0.875, 0.1275], ["Ga", 0.0037, 0.9976, 0.0845], ["Ga", 0.2488, 0.2497, 0.0825], ["Ga", 0.003, 0.4984, 0.0814], ["Ga", 0.2543, 0.7481, 0.0836], ["Ga", 0.5031, 0.9971, 0.085], ["Ga", 0.7599, 0.2444, 0.0859], ["Ga", 0.4998, 0.5037, 0.086], ["Ga", 0.7504, 0.7491, 0.0811], ["P", 0.1358, 0.38, 0.0358], ["P", 0.372, 0.1123, 0.0431], ["P", 0.1284, 0.8739, 0.0431], ["P", 0.3883, 0.63, 0.0408], ["P", 0.6285, 0.3741, 0.0495], ["P", 0.8964, 0.1331, 0.042], ["P", 0.6287, 0.8855, 0.038], ["P", 0.8752, 0.6207, 0.0363], ["Ga", 0.0258, 0.2478, 0.9896], ["Ga", 0.2553, 0.988, 0.996], ["Ga", 0.0121, 0.7505, 0.9974], ["Ga", 0.2588, 0.5199, 0.9946], ["Ga", 0.5003, 0.2482, 0.0108], ["Ga", 0.7471, 0.0368, 0.0021], ["Ga", 0.4971, 0.768, 0.9939], ["Ga", 0.761, 0.4644, 0.0015], ["O", 0.4677, 0.7421, 0.5515], ["Sn", 0.2543, 0.9863, 0.7116], ["O", 0.9167, 0.4667, 0.5869], ["O", 0.1124, 0.7039, 0.7986], ["O", 0.3329, 0.5501, 0.9408], ["O", 0.4278, 0.138, 0.6108], ["O", 0.9369, 0.0474, 0.4729], ["Zr", 0.5274, 0.8111, 0.7484], ["O", 0.123, 0.5828, 0.4546], ["O", 0.325, 0.321, 0.8892], ["O", 0.8314, 0.4589, 0.6725], ["O", 0.8175, 0.2671, 0.8835], ["O", 0.667, 0.4594, 0.9515], ["O", 0.1129, 0.519, 0.881], ["O", 0.7188, 0.1437, 0.786], ["O", 0.2778, 0.4896, 0.7126], ["Zr", 0.9613, 0.3858, 0.8879], ["Zr", 0.7481, 0.4797, 0.6116], ["O", 0.0445, 0.0513, 0.888], ["Sn", 0.7298, 0.2506, 0.94], ["O", 0.3325, 0.5593, 0.8234], ["Sn", 0.9722, 0.5669, 0.6837], ["Zr", 0.3066, 0.7916, 0.5956], ["O", 0.9472, 0.4637, 0.8274], ["O", 0.3805, 0.47, 0.5422], ["O", 0.1408, 0.6517, 0.9762], ["O", 0.8522, 0.9117, 0.6369], ["Sn", 0.4727, 0.7698, 0.4885], ["O", 0.1238, 0.7602, 0.8902], ["Sn", 0.7257, 0.042, 0.7358], ["O", 0.5889, 0.6918, 0.7004], ["O", 0.9775, 0.2083, 0.7826], ["O", 0.1223, 0.8271, 0.7165], ["O", 0.5855, 0.6343, 0.7898], ["Sn", 0.228, 0.4148, 0.8479], ["Sn", 0.0817, 0.593, 0.5941], ["O", 0.3685, 0.858, 0.4452], ["O", 0.4161, 0.6363, 0.6287], ["Sn", 0.7272, 0.3256, 0.7001], ["O", 0.8076, 0.4069, 0.7535], ["O", 0.5996, 0.1829, 0.7063], ["O", 0.2949, 0.9511, 0.5701], ["Sn", 0.0254, 0.3139, 0.5875], ["O", 0.8639, 0.5552, 0.8987], ["O", 0.0096, 0.1837, 0.5433], ["O", 0.8588, 0.3376, 0.976], ["Sn", 0.9942, 0.39, 0.7725], ["O", 0.6528, 0.7369, 0.8645], ["O", 0.4125, 0.9409, 0.734], ["Zr", 0.6642, 0.1809, 0.8426], ["O", 0.8934, 0.2112, 0.615], ["O", 0.578, 0.4414, 0.7221], ["O", 0.8857, 0.7967, 0.8804], ["O", 0.3118, 0.1689, 0.6854], ["Sn", 0.4871, 0.2276, 0.6589], ["O", 0.063, 0.2947, 0.9344], ["Sn", 0.9864, 0.8137, 0.7616], ["O", 0.5817, 0.6487, 0.4544], ["O", 0.6433, 0.3415, 0.643], ["Zr", 0.0363, 0.8627, 0.654], ["O", 0.9044, 0.9677, 0.7313], ["Zr", 0.2555, 0.7217, 0.9283], ["Zr", 0.2305, 0.5927, 0.7654], ["Sn", 0.0058, 0.13, 0.723], ["O", 0.8731, 0.7193, 0.8024], ["O", 0.4444, 0.8339, 0.8116], ["O", 0.3421, 0.8417, 0.9735], ["Zr", 0.2437, 0.4966, 0.504], ["O", 0.5341, 0.5396, 0.8864], ["O", 0.1541, 0.1079, 0.971], ["Sn", 0.8987, 0.0452, 0.5896], ["O", 0.4063, 0.3464, 0.9772], ["O", 0.0676, 0.3061, 0.713], ["O", 0.1321, 0.1365, 0.4389], ["O", 0.7771, 0.0096, 0.8655], ["Sn", 0.9052, 0.9557, 0.9122], ["O", 0.3648, 0.4141, 0.4525], ["Sn", 0.2185, 0.3437, 0.676], ["O", 0.6957, 0.1455, 0.4619], ["Zr", 0.7399, 0.7761, 0.6674], ["O", 0.9337, 0.8634, 0.965], ["O", 0.1787, 0.4159, 0.788], ["O", 0.0983, 0.0433, 0.6762], ["O", 0.1251, 0.4447, 0.5561], ["O", 0.5287, 0.0671, 0.847], ["O", 0.8891, 0.7306, 0.7056], ["Sn", 0.7565, 0.9909, 0.4874], ["O", 0.5789, 0.2643, 0.9052], ["Sn", 0.3902, 0.9618, 0.8606], ["O", 0.9451, 0.6732, 0.6317], ["O", 0.0636, 0.9719, 0.6012], ["Sn", 0.6502, 0.469, 0.7798], ["O", 0.3295, 0.6549, 0.4799], ["O", 0.6823, 0.8915, 0.7784], ["O", 0.6507, 0.9137, 0.6991], ["Sn", 0.464, 0.4043, 0.9222], ["O", 0.1518, 0.0613, 0.7582], ["O", 0.2081, 0.6707, 0.5569], ["Zr", 0.4494, 0.5603, 0.6905], ["O", 0.1034, 0.2681, 0.8558], ["O", 0.1726, 0.3274, 0.4823], ["O", 0.6887, 0.6472, 0.626], ["Sn", 0.4883, 0.5699, 0.5751], ["Sn", 0.0253, 0.2147, 0.4827], ["O", 0.6379, 0.4831, 0.563], ["O", 0.5674, 0.9329, 0.4806], ["Sn", 0.7711, 0.8523, 0.832], ["Zr", 0.1932, 0.1565, 0.9083], ["O", 0.3878, 0.7859, 0.8867], ["O", 0.0419, 0.5492, 0.74], ["O", 0.9142, 0.3403, 0.4524], ["O", 0.1688, 0.2502, 0.621], ["O", 0.3297, 0.0369, 0.9157], ["Zr", 0.077, 0.085, 0.8205], ["O", 0.1587, 0.7377, 0.6309], ["O", 0.2912, 0.9219, 0.6511], ["O", 0.6083, 0.3529, 0.8221], ["O", 0.2474, 0.0613, 0.8404], ["O", 0.3815, 0.6746, 0.7385], ["Zr", 0.4779, 0.6753, 0.8419], ["Zr", 0.0024, 0.6647, 0.8543], ["O", 0.1025, 0.4797, 0.6471], ["O", 0.9778, 0.935, 0.8108], ["O", 0.6312, 0.1639, 0.9862], ["O", 0.8101, 0.0755, 0.9484], ["O", 0.802, 0.8272, 0.4662], ["O", 0.6167, 0.7166, 0.9576], ["Zr", 0.256, 0.0729, 0.6153], ["Sn", 0.6907, 0.616, 0.9129], ["O", 0.777, 0.9957, 0.5487], ["O", 0.8341, 0.1754, 0.7045], ["O", 0.3973, 0.3893, 0.6568]]}, "structure_after_r2scan": {"lattice_angstrom": [[10.9, 0.0, 0.0], [0.0, 10.9, 0.0], [0.0, 0.0, 32.053]], "sites_fractional": [["Ga", 0.0133, 0.0118, 0.4185], ["Ga", 0.2579, 0.2687, 0.4294], ["Ga", 0.9974, 0.4731, 0.4292], ["Ga", 0.2676, 0.7429, 0.4259], ["Ga", 0.4999, 0.9807, 0.4271], ["Ga", 0.7726, 0.2425, 0.4262], ["Ga", 0.4888, 0.5062, 0.4254], ["Ga", 0.7224, 0.7291, 0.4262], ["P", 0.1284, 0.3737, 0.3812], ["P", 0.3834, 0.1294, 0.3898], ["P", 0.1242, 0.8592, 0.3865], ["P", 0.3749, 0.6224, 0.3779], ["P", 0.6306, 0.3744, 0.3893], ["P", 0.8776, 0.1232, 0.3767], ["P", 0.6255, 0.8706, 0.3803], ["P", 0.8686, 0.6102, 0.3887], ["Ga", 0.0041, 0.2522, 0.3385], ["Ga", 0.2524, 0.0001, 0.3443], ["Ga", 0.9933, 0.7411, 0.3429], ["Ga", 0.2471, 0.4984, 0.3386], ["Ga", 0.504, 0.2505, 0.3435], ["Ga", 0.748, 0.9974, 0.3385], ["Ga", 0.4994, 0.7504, 0.3382], ["Ga", 0.7477, 0.496, 0.3419], ["P", 0.125, 0.125, 0.2976], ["P", 0.375, 0.375, 0.2976], ["P", 0.125, 0.625, 0.2976], ["P", 0.375, 0.875, 0.2976], ["P", 0.625, 0.125, 0.2976], ["P", 0.875, 0.375, 0.2976], ["P", 0.625, 0.625, 0.2976], ["P", 0.875, 0.875, 0.2976], ["Ga", 0.0, 0.0, 0.255], ["Ga", 0.25, 0.25, 0.255], ["Ga", 0.0, 0.5, 0.255], ["Ga", 0.25, 0.75, 0.255], ["Ga", 0.5, 0.0, 0.255], ["Ga", 0.75, 0.25, 0.255], ["Ga", 0.5, 0.5, 0.255], ["Ga", 0.75, 0.75, 0.255], ["P", 0.125, 0.375, 0.2125], ["P", 0.375, 0.125, 0.2125], ["P", 0.125, 0.875, 0.2125], ["P", 0.375, 0.625, 0.2125], ["P", 0.625, 0.375, 0.2125], ["P", 0.875, 0.125, 0.2125], ["P", 0.625, 0.875, 0.2125], ["P", 0.875, 0.625, 0.2125], ["Ga", 0.0, 0.25, 0.17], ["Ga", 0.25, 0.0, 0.17], ["Ga", 0.0, 0.75, 0.17], ["Ga", 0.25, 0.5, 0.17], ["Ga", 0.5, 0.25, 0.17], ["Ga", 0.75, 0.0, 0.17], ["Ga", 0.5, 0.75, 0.17], ["Ga", 0.75, 0.5, 0.17], ["P", 0.125, 0.125, 0.1275], ["P", 0.375, 0.375, 0.1275], ["P", 0.125, 0.625, 0.1275], ["P", 0.375, 0.875, 0.1275], ["P", 0.625, 0.125, 0.1275], ["P", 0.875, 0.375, 0.1275], ["P", 0.625, 0.625, 0.1275], ["P", 0.875, 0.875, 0.1275], ["Ga", 0.9987, 0.0025, 0.0852], ["Ga", 0.2476, 0.2528, 0.0841], ["Ga", 0.9968, 0.5011, 0.0815], ["Ga", 0.2512, 0.7506, 0.0842], ["Ga", 0.5006, 0.9998, 0.086], ["Ga", 0.7549, 0.2498, 0.0856], ["Ga", 0.4973, 0.5063, 0.0853], ["Ga", 0.7473, 0.7502, 0.0818], ["P", 0.1339, 0.3839, 0.0375], ["P", 0.3674, 0.1144, 0.0443], ["P", 0.1202, 0.8755, 0.0443], ["P", 0.3843, 0.6354, 0.0398], ["P", 0.6222, 0.3744, 0.0472], ["P", 0.8896, 0.138, 0.0406], ["P", 0.6231, 0.8869, 0.0391], ["P", 0.8635, 0.6201, 0.0351], ["Ga", 0.04, 0.2367, 0.9939], ["Ga", 0.2476, 0.9905, 0.9992], ["Ga", 0.9999, 0.7545, 0.9993], ["Ga", 0.2476, 0.529, 0.9958], ["Ga", 0.4897, 0.2499, 0.0092], ["Ga", 0.7371, 0.0371, 0.003], ["Ga", 0.4843, 0.7814, 0.9936], ["Ga", 0.7355, 0.4758, 0.9963], ["O", 0.49, 0.7544, 0.5473], ["Sn", 0.2287, 0.0085, 0.718], ["O", 0.8822, 0.4222, 0.5781], ["O", 0.0829, 0.7114, 0.8035], ["O", 0.3191, 0.5621, 0.941], ["O", 0.4195, 0.1321, 0.6177], ["O", 0.935, 0.0403, 0.4706], ["Zr", 0.5005, 0.8266, 0.7494], ["O", 0.0941, 0.5482, 0.467], ["O", 0.3073, 0.3404, 0.8891], ["O", 0.8104, 0.4734, 0.6725], ["O", 0.8037, 0.2709, 0.8805], ["O", 0.6162, 0.5083, 0.9552], ["O", 0.0817, 0.5255, 0.886], ["O", 0.7063, 0.1523, 0.7859], ["O", 0.2464, 0.5036, 0.7112], ["Zr", 0.933, 0.3969, 0.898], ["Zr", 0.73, 0.4849, 0.6099], ["O", 0.0345, 0.0659, 0.8909], ["Sn", 0.7151, 0.2351, 0.9369], ["O", 0.3023, 0.5732, 0.8234], ["Sn", 0.9583, 0.5903, 0.676], ["Zr", 0.2236, 0.7873, 0.612], ["O", 0.917, 0.4888, 0.8304], ["O", 0.3461, 0.5175, 0.5481], ["O", 0.1277, 0.6545, 0.9779], ["O", 0.8192, 0.9161, 0.6371], ["Sn", 0.4721, 0.7658, 0.4869], ["O", 0.0938, 0.7663, 0.8938], ["Sn", 0.7024, 0.0532, 0.7351], ["O", 0.5548, 0.7076, 0.7007], ["O", 0.9541, 0.2378, 0.7848], ["O", 0.1032, 0.8488, 0.7286], ["O", 0.5544, 0.6489, 0.789], ["Sn", 0.1997, 0.433, 0.8501], ["Sn", 0.0235, 0.5592, 0.5828], ["O", 0.3771, 0.8665, 0.4433], ["O", 0.3671, 0.6606, 0.6309], ["Sn", 0.708, 0.3423, 0.7008], ["O", 0.7759, 0.4237, 0.7552], ["O", 0.5789, 0.199, 0.7094], ["O", 0.2745, 0.9344, 0.5811], ["Sn", 0.0114, 0.289, 0.5849], ["O", 0.8342, 0.5709, 0.9014], ["O", 0.0146, 0.1563, 0.5422], ["O", 0.8233, 0.3674, 0.9603], ["Sn", 0.9606, 0.4211, 0.7746], ["O", 0.6217, 0.7545, 0.8626], ["O", 0.3908, 0.962, 0.7361], ["Zr", 0.6473, 0.195, 0.8413], ["O", 0.8898, 0.1834, 0.6146], ["O", 0.5491, 0.4565, 0.7211], ["O", 0.8525, 0.8066, 0.8821], ["O", 0.2905, 0.184, 0.6882], ["Sn", 0.4673, 0.2437, 0.662], ["O", 0.0466, 0.3002, 0.9394], ["Sn", 0.9728, 0.8404, 0.772], ["O", 0.5791, 0.6451, 0.4523], ["O", 0.6259, 0.3465, 0.6437], ["Zr", 0.9874, 0.8897, 0.67], ["O", 0.8865, 0.9755, 0.7312], ["Zr", 0.2338, 0.7313, 0.9302], ["Zr", 0.196, 0.6093, 0.7642], ["Sn", 0.9825, 0.1568, 0.7271], ["O", 0.845, 0.7464, 0.8036], ["O", 0.4173, 0.8496, 0.8115], ["O", 0.3263, 0.8502, 0.9733], ["Zr", 0.2422, 0.4857, 0.4987], ["O", 0.5141, 0.5549, 0.8836], ["O", 0.1529, 0.1146, 0.9727], ["Sn", 0.8919, 0.0219, 0.5878], ["O", 0.3931, 0.3439, 0.975], ["O", 0.0455, 0.3249, 0.7122], ["O", 0.1305, 0.1271, 0.4356], ["O", 0.7589, 0.0256, 0.8674], ["Sn", 0.8996, 0.9601, 0.9122], ["O", 0.3656, 0.4154, 0.452], ["Sn", 0.1921, 0.3553, 0.6742], ["O", 0.6896, 0.132, 0.4583], ["Zr", 0.6978, 0.7844, 0.6637], ["O", 0.9343, 0.8712, 0.9649], ["O", 0.1448, 0.4373, 0.7898], ["O", 0.0715, 0.0618, 0.6824], ["O", 0.1043, 0.4239, 0.5512], ["O", 0.5155, 0.0754, 0.8469], ["O", 0.8566, 0.7434, 0.694], ["Sn", 0.7564, 0.9803, 0.4845], ["O", 0.5682, 0.2825, 0.9044], ["Sn", 0.3719, 0.9766, 0.8604], ["O", 0.8812, 0.6288, 0.6158], ["O", 0.0474, 0.947, 0.6104], ["Sn", 0.6146, 0.483, 0.7792], ["O", 0.3133, 0.6638, 0.4764], ["O", 0.6537, 0.9078, 0.7788], ["O", 0.6254, 0.9255, 0.6993], ["Sn", 0.452, 0.4224, 0.9233], ["O", 0.1298, 0.0919, 0.7627], ["O", 0.1335, 0.6929, 0.5691], ["Zr", 0.4164, 0.5771, 0.6903], ["O", 0.0817, 0.2852, 0.86], ["O", 0.1888, 0.3012, 0.4836], ["O", 0.6303, 0.6507, 0.6246], ["Sn", 0.4742, 0.6023, 0.5796], ["Sn", 0.0319, 0.2011, 0.482], ["O", 0.605, 0.4842, 0.5667], ["O", 0.5715, 0.9267, 0.4791], ["Sn", 0.7372, 0.8726, 0.8342], ["Zr", 0.1857, 0.1732, 0.9102], ["O", 0.3566, 0.7991, 0.8855], ["O", 0.0108, 0.5697, 0.7366], ["O", 0.9128, 0.3249, 0.4541], ["O", 0.1574, 0.2463, 0.6207], ["O", 0.3199, 0.0519, 0.9154], ["Zr", 0.0591, 0.1171, 0.8245], ["O", 0.0811, 0.7318, 0.6551], ["O", 0.2533, 0.925, 0.661], ["O", 0.5788, 0.3602, 0.8197], ["O", 0.2315, 0.0849, 0.8418], ["O", 0.35, 0.6886, 0.739], ["Zr", 0.4464, 0.6875, 0.842], ["Zr", 0.9699, 0.6705, 0.8586], ["O", 0.0734, 0.4778, 0.6409], ["O", 0.9589, 0.9664, 0.8158], ["O", 0.6187, 0.1593, 0.9844], ["O", 0.8037, 0.0752, 0.9491], ["O", 0.8059, 0.8177, 0.4643], ["O", 0.5955, 0.7667, 0.9513], ["Zr", 0.2496, 0.0706, 0.6203], ["Sn", 0.6632, 0.6429, 0.9133], ["O", 0.7751, 0.9781, 0.5458], ["O", 0.8122, 0.1886, 0.7055], ["O", 0.3733, 0.4022, 0.6566]]}, "definitions": "The barrier for holes is the channel's valence edge less the insulator's, and that for electrons is the insulator's conduction edge less the channel's. By our own rule, the glass's valence edge passes over one filled level for every 20 anions, which in oxides usually puts it 0.2 to 0.7 eV under the highest, and with nitrogen can put it further. Its conduction edge passes over up to as many empty levels that are spread over fewer than ten atoms.", "run_times": ["r²SCAN and HSE06 on the channel's crystal in our DFT code (8 atoms): 15 s on 16 vCPUs (AMD EPYC).", "melt, quench and vibrations of the glass with PET-MAD, 6 runs (105 atoms): 2,007 to 2,516 s each on 4 vCPUs (AMD EPYC).", "r²SCAN relaxation of the glass in our DFT code, 6 runs (105 atoms): 172 to 466 s each on 16 vCPUs (AMD EPYC, Intel Xeon).", "levels of the glass in our DFT code, once with HSE06 and twice with dielectric-dependent PBE0, 6 runs (105 atoms): 337 to 797 s each on 16 vCPUs (AMD EPYC, Intel Xeon).", "melt and quench of the insulator on the channel with PET-MAD, 10 runs (220 atoms): 513 to 1,322 s each on 16 vCPUs (AMD EPYC, Intel Xeon).", "r²SCAN relaxation of the stack in our DFT code, 10 runs (220 atoms): 139 to 476 s each on 16 vCPUs (Intel Xeon)."]}